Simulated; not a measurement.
{"fragment": "Ir(hfac)(CO)2", "formula": "IrC7HO4F6", "covered_by": "H*, 10 in the cell, or 5.5 a nm²", "abbreviations": {"hfac": "hexafluoroacetylacetonate, C5HO2F6"}, "face": "Ir(211)", "about": "Part of a network of reactions for the thermal atomic layer deposition of Ir on itself. The slab was cut from the crystal at rev-vdW-DF2's lattice (a = 3.859 Å), and is 8.5 Å thick, with its lowest 50% of atoms held. It has (111) terraces three atoms wide, between (100) steps. In rev-vdW-DF2's tests of this slab with Cl, CO and an adatom, a finer k-mesh than the energies' moved an energy of adsorption by up to 0.008 eV (0.4%), a wider cell (where the site was the same) by 0.009 eV (0.5%), and more held layers by 0.02 eV (1.2%), where the percentages are of those energies' mean size.", "method": "Plane-wave PAW DFT in our DFT code. rev-vdW-DF2 made the structures and vibrations, from starts that learned potentials proposed, and r²SCAN+rVV10, optB88-vdW and RPBE are single points on those structures. optB88-vdW is close kin to rev-vdW-DF2, so their agreement shows little. RPBE has no dispersion, so it binds large fragments too weakly, to the slab and to each other. A star marks what is adsorbed. Energies are electronic, with no zero-point energy unless they say so. PET-MAD ran with D3 dispersion. The slab is Ir120, with its lowest 60 atoms held, in a cell of 1.82 nm² by 25 Å, with a dipole correction. Its k-mesh is 2×2 shifted for structures and 2×2 shifted for energies, which are extrapolated from a Gaussian smearing of 0.2 eV. Each energy had a search for lower electronic states. rev-vdW-DF2's also tested for a magnet, and the other methods have spin only where it found one. In a bond or a structure the slab's atoms are marked (s) and the layer's (l), and z is from the slab's highest atom under the layer alone. Atoms count as bonded within 1.22 times the sum of their covalent radii plus 0.1 Å, and hollows of different stacking aren't told apart. Wavenumbers are with the slab held still, so by the reduced mass the stretch of a bond to one of its atoms is too low, by up to about half where that atom is much the lighter. The layer is held still too, so the stretch of a heavy atom's bond to one of its light atoms can be several times too low. The layer's copies are spectators, and whatever the equation names is added to them. Every structure has that same count, which stay whole on the slab but are arranged anew, and its energy is taken against the layer alone, as its own search arranged it, which needn't be the lowest way. What is added can squeeze the spectators into the rest of a small cell, which can cost more than on a wide face at this coverage. Only a metal atom that is added, bare or in a complex, may bond to spectators, and not if one of its ligands is their like. Any other bond to one counts as another species, and so as another step. Whether such a layer would form, or last at a process's temperature, isn't tested here.", "the_layer_alone_in_rev-vdW-DF2": {"copies_by_their_bonds": {"H to 2 Ir": 10}}, "known_errors": ["Against 9 binding energies of H, O and small molecules on Ru, Rh and Ir, derived from measurements, the mean absolute error was 0.33 eV (29% of the mean size) in rev-vdW-DF2, 0.49 (43%) in r²SCAN+rVV10, 0.33 (29%) in optB88-vdW and 0.29 (25%) in RPBE. In rev-vdW-DF2, all of them were too strong. RPBE's error is mostly that of NH₃ and two alkanes, which it binds too weakly or not at all. In rev-vdW-DF2, 7 differences between them of over 0.2 eV (0.61 on average) were 25% off, and 100% had the right sign. So rev-vdW-DF2 missed our pass mark (0.2 eV and 25%, with differences under 50% off and 85% right in sign). Trends between faces are barely tested. No measured case had a halogen, a precursor or a large ligand, or was on Mo or a compound.", "In all 26 whole reactions that were checked against tabulated enthalpies (of metal halides, carbonyls and RuO₄), all four methods put the way from the gaseous precursor to the film too far uphill, by a mean 1.6 to 1.9 eV a molecule (47% to 57% of the mean size). Their spread doesn't show this error, and how it's shared among the steps is unknown.", "That check is of clean faces. Among spectators only two values were checked, water's binding among O on Ru and CO's barrier to burning among O on Rh (with 0.44 of a layer, against the measured 0.5), and the mean absolute error was 0.18 eV (20% of the mean size) in rev-vdW-DF2, 0.33 (37%) in r²SCAN+rVV10, 0.18 (21%) in optB88-vdW and 0.27 (30%) in RPBE. These are too few for a pass.", "A lower arrangement may exist. A fragment that is no step's reactant has seldom had such a start.", "Of 161 random states and tops on covered faces, a search twice as long from another seed found one lower by over 0.1 eV for 29 (18%), by 1.12 eV at most, and only a higher one for 25. It found one for 1 of the 2 that had none.", "In 14 random cases with no spin in the narrower cells, VASP's r²SCAN+rVV10 gave the saddles' heights over their two ends within 0.008 eV of this program's on average (1.0% of their mean size), and 0.04 eV at worst."], "search": "The learned potential PET-MAD relaxed 56 starts, and then 48 changes to the lowest. The starts brought the free molecule down onto the layer or into a hole in it, or took its poses from the clean face, so a lower form may lie behind a barrier. Some were set aside, as it broke up (4 starts). Another learned potential relaxed the lowest again. DFT relaxed 4 of the proposed structures. The given state is from one that was taken from the path of a step.", "reaction": "Ir(hfac)(CO)2(g) → Ir(hfac)(CO)2*", "its_energy_eV": {"covered": {"rev-vdW-DF2": -2.89, "r²SCAN+rVV10": -3.72, "optB88-vdW": -2.79, "RPBE": -0.2, "range": "3.52 eV, 147% of their mean size (0.93 eV without RPBE)", "signs": "agree"}, "clean": {"rev-vdW-DF2": -4.2, "r²SCAN+rVV10": -5.01, "optB88-vdW": -4.12, "RPBE": -1.64}}, "rise_from_the_clean_face_eV": {"rev-vdW-DF2": 1.31, "r²SCAN+rVV10": 1.29, "optB88-vdW": 1.33, "RPBE": 1.44, "range": "0.15 eV, 11% of their mean size (0.04 eV without RPBE)", "signs": "agree"}, "entrance": "PET-MAD pressed the molecule through the layer onto the slab and lifted it off in several ways, and DFT relaxed only the highest point of the lowest one or two, with the height of its centre held and springs that keep its bonds from stretching far, which can raise it. A point whose layer then moved by over 0.8 Å is passed over, so the easiest way in may be lower. It lay 3.4 Å from the slab, and at -0.43 eV against the free molecule in rev-vdW-DF2. So no clear barrier over the gas was seen, but the potential may hide one further in.", "in_rev-vdW-DF2": {"bonded": "Ir to 5 Ir; C to 1 Ir (×3); O to 1 Ir", "bonded_on_the_clean_face": "Ir to 5 Ir; C to 1 Ir (×4); O to 1 Ir", "bonds_to_the_slab_Å": {"Ir1–Ir(s)": [2.67, 2.67, 2.73, 2.77, 2.78], "C2–Ir(s)": [2.02], "O6–Ir(s)": [2.05], "C7–Ir(s)": [2.17], "C8–Ir(s)": [2.17]}, "own_bonds_Å": {"Ir1–C2": 2.09, "C2–O3": 1.17, "Ir1–C4": 1.88, "C4–O5": 1.15, "O6–C7": 1.33, "C7–C8": 1.47, "C8–C10": 1.46, "Ir1–O11": 2.26, "C10–O11": 1.24, "C10–C12": 1.56, "C12–F13": 1.34, "C12–F14": 1.36, "C12–F15": 1.36, "C7–C16": 1.53, "C16–F17": 1.35, "C16–F18": 1.35, "C16–F19": 1.35}, "bader_charge_e": -0.63, "bader_charges_e": {"Ir1": 0.46, "C2": 0.85, "O3": -1.05, "C4": 0.98, "O5": -1.08, "O6": -0.98, "C7": 0.6, "C8": -0.11, "C10": 0.93, "O11": -1.08, "C12": 1.77, "F13": -0.63, "F14": -0.63, "F15": -0.61, "C16": 1.76, "F17": -0.63, "F18": -0.61, "F19": -0.64}, "work_function_eV": {"the_layer_alone": 5.71, "with_it": 5.9}, "wavenumbers_cm-1": "39 45 49 50 54 65 66 80 93 101 106 109 122 137 153 190 208 212 226 246 294 328 334 379 382 411 429 440 452 468 478 489 494 507 545 566 621 671 698 722 780 821 893 996 1065 1067 1084 1104 1131 1187 1219 1240 1382 1553 1840 2002 3067", "to_the_nearest_spectators_Å": ["C2–H(l) 2.36", "F14–H(l) 3.01", "F17–H(l) 3.09"], "structure_Å": "Ir1 0.00 0.00 0.86; C2 -1.77 0.35 1.92; O3 -2.10 0.31 3.04; C4 0.87 1.22 2.00; O5 1.35 1.94 2.76; O6 -2.32 -2.38 1.90; C7 -1.92 -3.65 1.99; C8 -0.50 -4.01 2.01; H9 -0.28 -4.98 2.46; C10 0.57 -3.04 2.22; O11 0.63 -1.81 2.07; C12 1.82 -3.66 2.91; F13 2.88 -2.85 2.84; F14 2.15 -4.86 2.36; F15 1.53 -3.88 4.22; C16 -2.89 -4.49 2.84; F17 -4.15 -4.43 2.37; F18 -2.91 -4.01 4.11; F19 -2.52 -5.79 2.90; Ir(s) 0.33 -1.30 -1.44; Ir(s) -0.20 1.41 -1.39; Ir(s) 2.22 0.48 -0.73; Ir(s) -1.92 -1.74 -0.01; Ir(s) -2.50 0.95 0.13; Ir(s) -1.33 -4.39 0.04; H(l) -2.45 2.47 1.14; H(l) 0.86 -6.60 0.28; H(l) -6.19 -5.41 0.26"}, "doubts": ["Some of these results are doubtful; see the notes after them."], "notes_on_the_results": {"doubts": ["In rev-vdW-DF2 1 of 4 starts of Ir(hfac)(CO)2* on the clean face didn't stay as they were. The lowest of those became Ir(hfac)(CO)* + CO*, 0.40 eV below the given state, which may be short-lived."]}, "run_times": ["a search for a fragment's layers with the learned potential PET-MAD (163 atoms): 3,599 s on 16 vCPUs (AMD EPYC).", "anneals by molecular dynamics, and relaxations with a learned potential, and not DFT (130 atoms): 64 s on one shared H100.", "relaxations with a learned potential, and not DFT, 2 runs (130 to 149 atoms): 1 to 3 s each on one shared H100.", "rev-vdW-DF2 relaxation of a slab in our DFT code, 8 runs (130 to 149 atoms): 131 to 617 s each on 16 vCPUs (AMD EPYC).", "rev-vdW-DF2 single point on a slab in our DFT code, with a search for lower electronic states, 7 runs (130 to 149 atoms): 92 to 1,011 s each on 16 vCPUs (AMD EPYC).", "a search for a fragment's poses with the learned potential PET-MAD (139 atoms): 3,022 s on 16 vCPUs (AMD EPYC).", "a search for a fragment's poses among spectators with the learned potential PET-MAD (149 atoms): 2,252 s on 16 vCPUs (AMD EPYC).", "r²SCAN+rVV10 single point on a slab in our DFT code, with a search for lower electronic states, 4 runs (130 to 149 atoms): 261 to 549 s each on 16 vCPUs (AMD EPYC, Intel Xeon).", "optB88-vdW single point on a slab in our DFT code, with a search for lower electronic states, 4 runs (130 to 149 atoms): 116 to 262 s each on 16 vCPUs (AMD EPYC, Intel Xeon).", "RPBE single point on a slab in our DFT code, with a search for lower electronic states, 4 runs (130 to 149 atoms): 64 to 102 s each on 16 vCPUs (AMD EPYC).", "rev-vdW-DF2 force constants of an adsorbate by finite differences in our DFT code, 4 runs (149 atoms): 1,364 to 2,437 s each on 16 vCPUs (AMD EPYC, Intel Xeon).", "rev-vdW-DF2 relaxation with a molecule's height held in our DFT code, with the learned potential PET-MAD choosing the steps, 2 runs (149 atoms): 897 to 1,084 s each on 16 vCPUs (AMD EPYC, Intel Xeon)."]}